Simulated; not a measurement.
{"formula": "BN", "space_group": "P6_3/mmc", "property": "point defect", "of": {"defect": "Li on B's site"}, "method": {"name": "r²SCAN+rVV10 supercell at one k-point, searched from several starting structures in PBEsol, corrected for its size, and set against HSE06's band edges, with the energies of the states that are stable or nearly so from a larger supercell of 200 atoms", "program": "VASP 6.6.1, with our DFT code for the band edges and the permittivity, and pydefect 0.10.1 for the correction", "known_error": "This sort of defect wasn't checked systematically, but donors' levels deeper than 0.1 eV were 0.4 eV from measured ones on average, and anion vacancies' 0.6 eV; formation energies were 0.5 eV off for Schottky and Frenkel pairs, nearly all in halides, and a like calculation of neutral oxygen vacancies was 0.8 eV off; those tests had no larger supercell."}, "notes": ["Charges from +2 to −2 were calculated, in a supercell of 96 atoms whose images lie 9.9 Å apart. There, at one mean-value k-point, away from Γ, VASP relaxed 18 defect structures with PBEsol, and then, with r²SCAN+rVV10, the best at each charge that the defect held. A relaxation stops, often at its first step in the second functional, once it is predicted to gain under 4 meV more in the first or 8 meV in the second, and that gain is counted. One that runs out of steps may have up to 50 meV left. The size correction (after Kumagai and Oba) uses a static permittivity of 3.2 to 6.3 by axis.", "The remaining notes are on the crystal's structure and ground state.", "The gap in r²SCAN+rVV10 is typically 20 to 30% too narrow, by our tests."], "caution": "Some of these results are doubtful; see the notes after them.", "values": {"host_band_gap_eV": 5.52, "stable_charges": [0, -1, -2], "transition_levels": [{"charges": "0/-1", "above_valence_band_eV": 2.62, "below_conduction_band_eV": 2.9}, {"charges": "-1/-2", "above_valence_band_eV": 3.66, "below_conduction_band_eV": 1.86}], "formation_energy_with_fermi_level_at_valence_band_top_eV": {"0": 5.42, "-1": 8.04, "-2": 11.7}, "formation_energy_with_fermi_level_in_mid_gap_eV": 5.28, "growth_for_these_energies": {"favours_the_defect": "most", "chemical_potentials_from_elements_at_0_K_eV": {"Li": -0.68, "B": -1.79}, "in_equilibrium_with": ["N₂ gas at 1000 K and 1 bar", "solid Li₃BN₂ from the Materials Project"]}, "unpaired_electrons": {"0": 2, "-1": 1, "-2": 0}, "capture_of_a_carrier": {"charge_before": 0, "captures": "electron", "zero_phonon_line_eV": 2.9, "relaxation_energy_eV": 0.49, "mean_phonon_energy_meV": 116, "huang_rhys_factor": null, "classical_barrier_to_nonradiative_capture_eV": 2.98, "emission_peak_if_radiative_eV": 2.41, "emission_width_at_300_K_eV": 0.57}}, "structure": {"cell": {"a": 2.501, "c": 6.526}, "sites": [["B", "2c", "1/3", "2/3", 0.25], ["N", "2d", "1/3", "2/3", 0.75]], "relaxed_in": "r²SCAN+rVV10", "starting_structure": "a measured one from the Crystallography Open Database"}, "ground_state": {"method": "r²SCAN+rVV10", "program": "our DFT code", "energy_above_hull_meV_per_atom": 0, "magnetic_order": "none"}, "notes_on_the_results": {"notes": ["Aligned by the mean electrostatic potential, HSE06's valence-band top lies 0.54 eV below r²SCAN+rVV10's, and its conduction-band bottom 0.23 eV above r²SCAN+rVV10's, whose gap is 4.76 eV with the supercell's settings. Unless it is said below, a deep level stays put while those edges move, so its depth changes by that edge's shift.", "With r²SCAN+rVV10, VASP also relaxed the states that are stable or nearly so in a larger supercell, of 200 atoms whose images lie 12.5 Å apart, and corrected them likewise. That changed their energies by −0.02 eV at 0, +0.06 eV at −1 and +0.16 eV at −2. The results include those changes, while the structures, the relaxation that follows a capture and any other state's energy are the first cell's. Counting from the valence-band top, the first cell alone gave (0/−1) at 2.54 eV; (−1/−2) at 3.56 eV.", "No positive state was found to be stable in the gap (though the crossing (+2/0) lies only 0.38 eV inside the valence band).", "At a charge of −2, it has 3 N at 1.78 to 1.82 Å, where B had 3 N at 1.44 Å, and lies 1.0 Å off the site. At a charge of −1, with one unpaired electron and 50% of the atoms' spin on one N, it has 4 N at 1.82 to 2.14 Å, where B had 3 N at 1.44 Å, and lies 1.1 Å off the site. At a charge of 0, with two unpaired electrons and 82% of the atoms' spin on three N, it has 4 N at 1.94 to 2.08 Å, where B had 3 N at 1.44 Å, and lies 1.2 Å off the site.", "At a charge of +2 it or the atoms near it can rearrange, but the best such structure that was found misses being stable by 0.76 eV where it comes nearest: it has 4 N at 1.94 to 2.06 Å, where B had 3 N at 1.44 Å, and lies 1.3 Å off the site.", "At a charge of 0 the defect can capture an electron from the conduction-band bottom, which frees 2.90 eV. The atoms then move, by 1.9 amu^½ Å in mass-weighted distance, and give 0.49 eV to phonons, so the emission peaks at 2.41 eV. Of that relaxation, 0.13 eV is the correction for the cell's size, mostly for the ions' polarisation beyond it. The motion and its forces are only those within the cell. By the forces that set off that motion, the phonons' mean energy is 116 meV, and so the Huang–Rhys factor is 4.2. That makes the band 0.56 eV wide at half its height in the cold, and 0.57 eV at 300 K. The two states' parabolas cross 3.0 eV up, which is the classical barrier to capture without light. Any error in HSE06's gap passes into these energies. Stiff modes rule the phonons' mean energy, and far softer ones the atoms' motion, so that Huang–Rhys factor can't be trusted. In our tests in GaN, this method's emission peaks were 0.15 to 0.9 eV too low.", "These numbers aren't settled, and are only for information. With the Fermi level at the valence-band top, the formation energy came out at 6.18 eV at a charge of +2.", "N₂ is taken as no richer than at 1000 K and 1 bar, and all else is at 0 K. The supercell's shape and volume were held, and the strain around this Li reaches its images, so the formation energies may be too high or too low.", "The size correction reaches 1.6 eV in the first supercell, so the energy at a charge of −2 is less sure. Each charge's spin was chosen at a k-point that splits degenerate levels, and in PBEsol unless another came close there, so a higher one may be the true one. Only the nearest neighbours are listed, so longer bonds may be left out. HSE06 often makes so wide a gap too narrow, by a few tenths of an eV or, in the widest, by over 2 eV, so levels may lie further from one edge or both than is given, and one just inside the true gap may be missed. The edges' error also passes into the formation energies of charged states, and of those with a shallow or localised carrier.", "The functionals r²SCAN+rVV10, HSE06 and DD-RSH-CAM agree that this defect can turn negative (an acceptor level), and that it is stable at a charge of 0, −1 and −2. A level counts here however deep it is, and needn't dope the crystal. Of the levels that can be compared, (−1/−2) differs most: r²SCAN+rVV10, HSE06 and DD-RSH-CAM put it 66%, 63% and 62% of the way up their gaps, and differ by 4% of the gap. These results aren't independent: each hybrid starts from r²SCAN+rVV10's structures and spins and tries no other charge, and r²SCAN+rVV10 takes HSE06's band edges.", "Across a series of dopants on B's site in this crystal, r²SCAN+rVV10, HSE06 and DD-RSH-CAM mostly agree on the trend of the levels that all three give as values. Among 12 dopants, 66 pairs of those levels have the same charges and lie at least 5% of the gap apart in some functional, and all three put 54 of these pairs in the same order. That leaves out any level that one of them doesn't settle, on which they may agree less. On whether a dopant can turn positive, negative, both or neither anywhere in the gap, they agree for 9 of the 9 whose stable charges all three give."]}, "run_times": {"this_property": ["Our DFT code, r²SCAN single point, 2 runs (4 atoms): 3 s (324 k-points) and 7 s (1,350 k-points) on 4 vCPUs.", "Our DFT code, r²SCAN single point with band energies, 4 runs (4 atoms): from 2 s (720 k-points, bands at 4 k-points) to 4 s (324 k-points, bands at 140 k-points) on 4 vCPUs, summing to 12 s.", "Our DFT code, HSE06 single point with band energies (4 atoms, 192 k-points, bands at 6 k-points): 12 s on 16 vCPUs (AMD EPYC).", "Our DFT code, r²SCAN DFPT Γ-point phonons, permittivity and Born charges with their ground state (4 atoms, 324 k-points, further k-points of its own for the field's response): 8 s on 4 vCPUs (Intel Xeon 6975P-C).", "pydefect, finite-size charge corrections, 20 runs: 2 to 5 s each on 4 vCPUs, summing to 73 s.", "Its runs, timed or not, include those on the perfect crystal, and any on an element, but not those behind its hull of competing phases."]}}